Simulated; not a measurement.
{"formula": "Ba2GeN", "space_group": "Pnma", "property": "relaxed structure and formation energy", "method": {"name": "r²SCAN+rVV10", "program": "dft", "known_error": "On compounds with a large volume per atom in our tests, it missed measured formation enthalpies by 0.06 eV per atom and volumes by 1.7% on average. Its competing phases and elements may have used any of our builds. Put on one zero, their energies agreed within 0.13 meV per atom in nine of ten, but about one magnetic run in fifty ended in another state."}, "notes": ["A learned potential took the relaxation's first steps, and DFT finished it. No distortion of lower symmetry was looked for, except any that an order of spins or orbitals brings, so the crystal may be unstable against one.", "The hull is built from a list of measured and predicted phases of these elements, in the same method. Most of those were relaxed by a learned potential and then loosely by DFT, which in a few left the potential's cell as it was.", "The states at the Fermi level are averaged over about 0.1 eV.", "A label such as Ba1 counts that element's sites, in the structure's order.", "The formation energy is relative to bcc Ba, diamond Ge and N₂ molecules.", "Our list of phases has no other structure of this formula, so none was compared."], "caution": "Some of these results are doubtful; see the notes after them.", "structure": {"cell": {"a": 7.7, "b": 5.667, "c": 10.092}, "sites": [["Ba", "4c", 0.0267, 0.25, 0.2036], ["Ba", "4c", 0.1615, 0.25, 0.5742], ["Ge", "4c", 0.2326, 0.25, 0.9041], ["N", "4c", 0.3461, 0.25, 0.069]], "relaxed_in": "r²SCAN+rVV10", "before_relaxation": {"source": "a calculated one from the Alexandria database", "space_group": "Pnma", "cell": {"a": 7.929, "b": 5.755, "c": 10.206}, "sites": [["Ba", "4c", 0.0248, 0.25, 0.2003], ["Ba", "4c", 0.1555, 0.25, 0.5777], ["Ge", "4c", 0.2358, 0.25, 0.9049], ["N", "4c", 0.3436, 0.25, 0.0702]]}}, "values": {"formation_energy_eV_per_atom": -0.737, "energy_above_hull_meV_per_atom": 25, "cohesive_energy_eV_per_atom": 4.06, "band_gap_eV": 0.0, "states_at_fermi_level_per_eV_per_atom": 0.73, "unenhanced_sommerfeld_coefficient_mJ_per_K2_per_mol_of_atoms": 1.72, "density_g_per_cm3": 5.45, "volume_Å3_per_atom": 27.52, "magnetic_order": "ferromagnetic", "kind_of_order_is_decided_in_this_method": false, "net_moment_μB_per_formula_unit": 0.4, "dimensions_of_bonding": 3, "is_polar": false, "nearest_neighbours_Å": {"Ge–N": 1.88, "Ba–N": 2.68}, "neighbours": {"Ba1": "2 N at 2.68 and 2.81 Å (150° apart) and 3 Ge (1 at 3.41 and 2 at 3.63 Å)", "Ba2": "3 N at 2.83 Å and 4 Ge (1 at 3.31, 1 at 3.37 and 2 at 3.41 Å)", "Ge": "1 N at 1.88 Å and 7 Ba at 3.31 to 3.63 Å", "N": "1 Ge at 1.88 Å and 5 Ba (1 at 2.68, 1 at 2.81 and 3 at 2.83 Å) [NGeBa₅ octahedron]"}, "shortest_distances_of_other_pairs_Å": {"Ba–Ba": 3.88}, "lowest_mixture_of_other_formulas": [{"formula": "Ba3Ge2N2", "space_group": "P2_1/m", "share_of_atoms": 0.677, "formation_energy_eV_per_atom": -0.808, "structure_is_from": "the Materials Project"}, {"formula": "Ba2Ge", "space_group": "Pnma", "share_of_atoms": 0.169, "formation_energy_eV_per_atom": -0.662, "structure_is_from": "the Materials Project"}, {"formula": "Ba12N7", "space_group": "P2/m", "share_of_atoms": 0.153, "formation_energy_eV_per_atom": -0.672, "structure_is_from": "our own calculations"}], "energy_above_that_mixture_meV_per_atom": 25}, "notes_on_the_results": {"notes": ["Through its 2 N, Ba1 shares corners with 8 Ba (Ba–N–Ba 88 to 178°). Through its 3 N, Ba2 shares edges with 2 Ba, and corners with 8 Ba (Ba–N–Ba 88 to 178°). That count leaves out Ge.", "The relaxed crystal is itself among the listed phases, one from Alexandria.", "The magnetic order is undecided, since the lowest states are too close to rank with confidence. DFT often gives a metal weak moments that the real one lacks, so this one's may not be real."]}, "run_times": {"relaxation_and_ground_state": ["The learned potential PET-MAD, first guess at the structure, which DFT may not use (16 atoms): 12 s on 4 vCPUs (Intel Xeon).", "r²SCAN+rVV10 single point (16 atoms, 24 k-points, spin-polarised): 10 s on 16 vCPUs (Intel Xeon).", "r²SCAN+rVV10 single point, 6 runs (16 atoms, light settings): from 15 s (72 k-points) to 78 s (80 k-points, spin-polarised) on 4 vCPUs, summing to 4.5 min.", "r²SCAN+rVV10 single point, 7 runs: from 3 s (16 atoms, 210 k-points) to 4 s (16 atoms, 210 k-points, spin-polarised) on one H100 GPU, summing to 24 s.", "r²SCAN+rVV10 relaxation, 2 runs (16 atoms, 90 k-points): 3 s (3 steps) and 5 s (spin-polarised, 6 steps) on one H100 GPU.", "r²SCAN+rVV10 single point with band energies (16 atoms, 210 k-points, bands at 116 k-points, spin-polarised): 91 s on 16 vCPUs (Intel Xeon).", "Together these used 46 vCPU-minutes and 32 s of an H100."]}}